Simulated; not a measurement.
{"formula": "La7C2Bi3", "space_group": "Cmmm", "property": "orbital make-up of the electronic states", "method": {"name": "r²SCAN+rVV10, with Löwdin's projections of the states", "program": "our DFT code", "known_error": "In our tests on 61 crystals, our DFT code and VASP agreed within 0.05 eV on a centre and 1 point on a share nine times in ten, but another choice of orbitals often changes a share by 10 to 60% of itself, and typically moves a centre by 0.1 eV, or by 0.3 for an early metal's d and 0.7 for a metal's p."}, "notes": ["Our DFT code projects the states on free atoms' orbitals, made orthogonal by Löwdin's method, and our own script averages over energy, so counts and shares are approximate.", "A shell's centre is the mean energy of the middle 80% of its filled states, over all its element's atoms, and its marks are the means around their 10% and 90% points. Its count includes its share of the bonds, so a formally empty shell has one too.", "Energies are from the Fermi level, and states are counted down to −12 eV, or −17 for La 5d, C 2p, Bi 6s and Bi 6p. A shell may have gaps between its marks, so its centre is a mean and needn't be a level. Weight in a distant band can pull a mark far out, and the centre too.", "Densities of states are of both spins, and are converged to about 5%, except beside narrow peaks and in dips. Those at the Fermi level are averaged over about 0.1 eV, so beside a steep edge they take in its tail.", "The rest of the states lies in shells that aren't named, such as most elements' outer s, or in no orbital, as between the atoms. Most metals' empty p shells aren't projected on, so their neighbours' counts and shares take in part of that weight.", "The d shell of La is wide enough to take in part of the neighbours' states, so its weight in the filled states and at the Fermi level can be too high.", "The f shell of La is empty in the free atom, so its count is mixed in from other states, and its weight in the filled states and at the Fermi level depends much on the projection.", "These states are calculated without spin–orbit coupling, which would split Bi 6p."], "structure": {"cell": {"a": 5.211, "b": 26.329, "c": 5.059}, "sites": [["La", "2a", 0, 0, 0], ["La", "4i", 0, 0.1977, 0], ["La", "4i", 0, 0.403, 0], ["La", "4j", 0, 0.094, 0.5], ["C", "4i", 0, 0.1067, 0], ["Bi", "2c", 0.5, 0, 0.5], ["Bi", "4j", 0, 0.3123, 0.5]], "relaxed_in": "r²SCAN+rVV10", "starting_structure": "a calculated one from the Alexandria database"}, "values": {"filled_shells": {"La 5d": {"electrons_per_atom": 2.1, "centre_eV": null, "lower_mark_eV": null, "upper_mark_eV": -0.3}, "La 4f": {"electrons_per_atom": 0.2, "centre_eV": -1.66, "lower_mark_eV": -4.6, "upper_mark_eV": -0.2}, "C 2p": {"electrons_per_atom": 3.0, "centre_eV": -2.13, "lower_mark_eV": -3.2, "upper_mark_eV": -1.1}, "Bi 6s": {"electrons_per_atom": 1.6, "centre_eV": -10.95, "lower_mark_eV": -11.3, "upper_mark_eV": -10.6}, "Bi 6p": {"electrons_per_atom": 3.6, "centre_eV": -2.58, "lower_mark_eV": -3.5, "upper_mark_eV": -1.5}}, "states_at_the_fermi_level_per_eV_per_atom": 0.6, "mean_states_per_eV_per_atom_in_ranges_from_the_fermi_level": {"−1.5 to 0 eV": 0.47, "−0.3 to 0 eV": 0.57, "0 to 0.3 eV": 0.72, "0 to 1.5 eV": 1.13}, "shares_at_the_fermi_level_percent": {"La 5d": 75, "La 4f": 10, "Bi 6p": 5, "C 2p": 4, "the rest": 5}, "states_at_the_fermi_level_per_eV_per_atom_of_its_element": {"La 5d": 0.77, "La 4f": 0.1, "C 2p": 0.15, "Bi 6s": 0.009, "Bi 6p": 0.13}}, "ground_state": {"method": "r²SCAN+rVV10", "program": "our DFT code", "energy_above_hull_meV_per_atom": 30, "magnetic_order": "none"}, "notes_on_the_results": {"notes": ["Part of La 5d lies far down, among the s bands, which pull its lower mark down to −7.0 eV, and can pull its centre too, which comes out at −2.19 eV, so neither is given as a value.", "Within 1.5 eV of the Fermi level the density of states, per eV and atom and averaged over about 0.1 eV, is highest (1.96) at the upper end of that range. Within 1.5 eV of the Fermi level it is lowest (0.095) at −0.80 eV."]}, "run_times": {"this_property": ["Our DFT code, r²SCAN+rVV10 single point with density of states (12 atoms, 7×7×7 k-mesh, 13×13×13 k-mesh for the density of states): 99 s on 16 vCPUs (AMD EPYC)."]}}